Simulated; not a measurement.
{"formula": "MgZn2(AsO4)2", "space_group": "P2_1/c", "property": "Seebeck coefficient against doping and temperature", "of": {"carriers": "holes"}, "method": {"name": "Boltzmann equation at a constant relaxation time, on r²SCAN's bands with spin–orbit coupling", "program": "The DFT code and BoltzTraP2 26.3.1", "known_error": "In our only tests with gaps over 1 eV in r²SCAN, on three oxides and TiCoSb, whose gaps reach 2.2 eV, it fell short of all 14 measured coefficients, typically by a third. Our checks add no k-points between the lines that a note describes, so a value can occasionally be off by several times what they show, above all where many bands cross near an edge, as in a supercell."}, "notes": ["Each mass is that of one parabolic band with as many holes and the same conductivity or Seebeck coefficient.", "The values without an axis are for grains of all orientations side by side. In so low a symmetry the axes are the conductivity's principal ones, which are found anew at each doping and temperature.", "While one sign of carrier conducts, the coefficient depends on how the relaxation time changes with energy, and not on its length. The second set of values has scattering in proportion to the density of states, which in doped crystals missed measurements by more, nearly always falling short, and sometimes had the wrong sign.", "Doping only moves the Fermi level in the static crystal's bands, which is crude at 10²¹ per cm³. Phonon drag and polarons are left out, and whether the crystal can be so doped or so heated isn't calculated.", "The remaining notes are on the crystal's structure and ground state.", "The gap in r²SCAN is typically 20 to 30% too narrow, by our tests."], "caution": "Some of these results are doubtful; see the notes after them.", "structure": {"cell": {"a": 5.296, "b": 8.401, "c": 8.871, "beta": 119.76}, "sites": [["Mg", "2a", 0, 0, 0], ["Zn", "4e", 0.0175, 0.1388, 0.6127], ["As", "4e", 0.3536, 0.6939, 0.3062], ["O", "4e", 0.1762, 0.6278, 0.7436], ["O", "4e", 0.2132, 0.5668, 0.1357], ["O", "4e", 0.2753, 0.6365, 0.4595], ["O", "4e", 0.2847, 0.1982, 0.1155]], "relaxed_in": "r²SCAN", "starting_structure": "a calculated one from the Materials Project"}, "values": {"net_doping_per_cm3": [1e+18, 1e+19, 1e+20, 1e+21], "seebeck_coefficient_microvolt_per_K": {"300 K": [755, 557, 360, 168], "600 K": [805, 606, 408, 208], "900 K": [829, 631, 432, 232]}, "seebeck_coefficient_with_scattering_by_density_of_states_microvolt_per_K": {"300 K": [704, 506, 310, 139], "600 K": [785, 586, 388, 193], "900 K": [816, 618, 419, 220]}, "seebeck_coefficient_by_axis_microvolt_per_K": {"best conducting": {"300 K": [760, 561, 364, 172], "600 K": [804, 606, 407, 206], "900 K": [823, 625, 426, 225]}, "second": {"300 K": [739, 541, 343, 153], "600 K": [795, 597, 399, 200], "900 K": [829, 630, 432, 234]}, "third": {"300 K": [776, 577, 379, 181], "600 K": [825, 627, 428, 228], "900 K": [853, 655, 456, 256]}}, "conductivity_over_relaxation_time_1e18_per_ohm_m_s": {"300 K": [0.0061, 0.061, 0.6, 5.4], "600 K": [0.0042, 0.042, 0.41, 3.9], "900 K": [0.0031, 0.031, 0.31, 2.9]}, "conductivity_over_relaxation_time_by_axis_1e18_per_ohm_m_s": {"best conducting": {"300 K": [0.011, 0.11, 1.1, 9.9], "600 K": [0.0077, 0.077, 0.76, 7.1], "900 K": [0.0056, 0.056, 0.55, 5.2]}, "second": {"300 K": [0.0053, 0.053, 0.52, 4.4], "600 K": [0.0032, 0.032, 0.32, 2.9], "900 K": [0.0023, 0.023, 0.23, 2.2]}, "third": {"300 K": [0.002, 0.02, 0.2, 1.9], "600 K": [0.0016, 0.016, 0.16, 1.5], "900 K": [0.0013, 0.013, 0.13, 1.3]}}, "fermi_level_below_the_valence_band_top_eV": {"300 K": [-0.17, -0.11, -0.05, 0.02], "600 K": [-0.39, -0.27, -0.15, -0.02], "900 K": [-0.63, -0.45, -0.27, -0.09]}, "conductivity_mass_in_electron_masses": {"300 K": [4.6, 4.6, 4.7, 5.2], "600 K": [6.7, 6.7, 6.8, 7.3], "900 K": [9.2, 9.2, 9.2, 9.8]}, "seebeck_mass_in_electron_masses": {"300 K": [7.6, 7.6, 7.6, 7.2], "600 K": [5.6, 5.6, 5.5, 5.1], "900 K": [4.5, 4.5, 4.5, 4.2]}, "highest_power_factor_over_relaxation_time_1e10_W_per_m_K2_s": {"300 K": 15, "600 K": 17, "900 K": 15}, "doping_at_that_power_factor_per_cm3": {"300 K": 9e+20, "600 K": 1e+21, "900 K": 1e+21}, "seebeck_coefficient_at_that_power_factor_microvolt_per_K": {"300 K": 177, "600 K": 208, "900 K": 232}, "gap_of_these_bands_eV": 3.57}, "ground_state": {"method": "r²SCAN", "program": "dft", "energy_above_hull_meV_per_atom": 0, "magnetic_order": "none"}, "notes_on_the_results": {"notes": ["The bands have a gap of 3.57 eV, against a gap of 3.58 eV without spin–orbit coupling.", "Within 0.3 eV of their top, the valence bands have maxima at the zone-boundary point k = (0.5, 0, 0) (one valley), at the zone-boundary point k = (0, 0.5, 0.5) (one valley, 0.04 eV lower), at the zone-boundary point k = (0, 0, 0.5) (one valley, shared by 2 bands, 0.19 eV lower) and at a point near k = (0.26, 0.5, −0.39) (2 valleys, 0.26 eV lower). Here k is in the reciprocal axes of the conventional cell. Valleys with a barrier of under 15 meV between them count as one. Where two bands cross, the interpolation can make the crossing look like a valley.", "The sums count the calculated bands' states within 1.2 eV of the band edges, with BoltzTraP2's limit on the Fermi function's argument (fd._FD_XMAX) set to 60. For the second set, our script finds the mean squared velocity at each energy in bins of 0.005 meV, on up to eight randomly shifted k-meshes.", "BoltzTraP2 interpolated the bands from 655 k-points that symmetry leaves distinct, and misses further points near the edges by about 1 meV. The crystal's lattice planes lie up to 8.4 Å apart, so each k-point near a band edge was put on a line of 12 across the zone, at right angles to those planes. As a check, the sums were repeated with lines of half as many, and with a Fourier series that is smoother from one line to the next, each time with other random shifts. That changes the given tables of Seebeck coefficients and conductivities by 3% or less, with a coefficient's size taken as at least 86 μV/K and at most 500.", "The highest power factor is sought among the dopings of 10¹⁷ to 10²¹ per cm³ that give the coefficient the carriers' own sign, and leave the Fermi level within 0.5 eV of the gap. At 600 and 900 K it is still rising at one of those limits."]}, "run_times": {"this_property": ["r²SCAN+SOC single point with band energies, 3 runs (26 atoms, 36 k-points): from 34 s (bands at 40 k-points) to 90 s (bands at 182 k-points) on 16 vCPUs, summing to 2.9 min.", "r²SCAN+SOC single point with band energies, 3 runs (26 atoms, 36 k-points): from 4.2 min (bands at 146 k-points) to 14 min (bands at 145 k-points) on 16 vCPUs (Intel Xeon), summing to 24 min.", "BoltzTraP2, band interpolation and Boltzmann transport, 3 runs (26 atoms, 19 bands): from 17 s (655 irreducible k-points) to 20 s (388 irreducible k-points) on 4 vCPUs (Intel Xeon), summing to 57 s.", "BoltzTraP2, band interpolation and search for valleys (26 atoms, 19 bands, 224 irreducible k-points): 4 s on 4 vCPUs (AMD EPYC).", "Together these used 7.1 vCPU-hours."]}}